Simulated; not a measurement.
{"formula": "Co3Ni2Pt3", "space_group": "Immm", "property": "magnetic ground state among collinear orders", "method": {"name": "r²SCAN", "program": "dft", "known_error": "On metals of V to Ni other than oxides and halides in our tests, it told rightly whether a magnet has a net moment or is an antiferromagnet in 82 of 96, made strong magnets' net moments 14% too large on average, and gave moments to 13 of 22 that have no magnetic order. Its competing phases and elements may have used any of our builds. Put on one zero, their energies agreed within 0.13 meV per atom in nine of ten, but about one magnetic run in fifty ended in another state."}, "notes": ["The moments are spins alone, and a site's is that within a sphere whose radius is about 0.4 of its atom's shortest bond.", "A label such as Co1 counts that element's sites, in the structure's order.", "The values with spin–orbit coupling rest on a further run, with no atom moved and the spins started along c. All the others leave it out.", "Moments that are too large can reverse the polarisation's sign, as they do in iron.", "r²SCAN puts the magnetic metals Cr, Fe and Co too low in energy beside many of their compounds, so one that has been made can seem unstable, most of all where that element is among its competing phases.", "In our tests r²SCAN made most magnetic metals' net moments too large, a few by over half. A weak moment can be several times too large, and even a large one may not be real."], "caution": "Some of these results are doubtful; see the notes after them.", "structure": {"cell": {"a": 3.676, "b": 3.743, "c": 14.785}, "sites": [["Co", "2a", 0, 0, 0], ["Co", "4j", 0.5, 0, 0.3697], ["Ni", "4i", 0, 0, 0.2509], ["Pt", "2c", 0.5, 0.5, 0], ["Pt", "4j", 0.5, 0, 0.1301]], "relaxed_in": "r²SCAN", "starting_structure": "a calculated one from the Alexandria database"}, "values": {"magnetic_order": "ferromagnetic", "kind_of_order_is_decided_in_this_method": true, "net_moment_μB_per_formula_unit": 8.76, "magnetisation_T": 1.0, "site_moments_μB": {"Co1": 2.17, "Co2": 2.12, "Ni": 0.9, "Pt1": 0.4, "Pt2": 0.36}, "spin_polarisation_at_fermi_level_percent": -68, "with_spin_orbit": {"sizes_of_spin_moments_μB": {"Co": 2.12, "Ni": 0.88, "Pt": 0.37}, "net_spin_moment_μB_per_formula_unit": 8.66}, "without_it_on_the_same_k_points": {"sizes_of_spin_moments_μB": {"Co": 2.13, "Ni": 0.89, "Pt": 0.37}, "net_spin_moment_μB_per_formula_unit": 8.71}, "list_of_orders": [{"order": "parallel spins", "energy_meV_per_magnetic_atom": 0}, {"order": "spins opposed in none of the Co2–Ni pairs at 2.55 Å, half at 2.58 Å, all of the Co1–Ni pairs at 3.72 Å and half of the Co2–Co2 pairs at 4.41 Å (0.4 μB on Ni)", "energy_meV_per_magnetic_atom": 77}, {"order": "spins opposed in half of the Co2–Ni pairs at 2.55 Å, none at 2.58 Å, none of the Co1–Ni pairs at 3.72 Å and half of the Co2–Co2 pairs at 4.41 Å (0.4 μB on Ni)", "energy_meV_per_magnetic_atom": 81}, {"order": "spins opposed in all of the Co2–Ni pairs at 2.55 Å, none at 2.58 Å, all of the Co1–Ni pairs at 3.72 Å and all of the Co2–Co2 pairs at 4.41 Å (0.4 μB on Ni)", "energy_meV_per_magnetic_atom": 172}]}, "ground_state": {"method": "r²SCAN", "program": "dft", "energy_above_hull_meV_per_atom": 28}, "notes_on_the_results": {"notes": ["By their coarse meshes of k-points, the list's energies can be several meV off.", "The polarisation is averaged over about 0.1 eV, and is negative since it favours the minority spin.", "This is the lowest state found from 23 collinear starts. The list's distances and energies, per Co or Ni atom, are from rougher runs with fewer k-points, on the structure relaxed from parallel spins. With the two compared states relaxed and with the full k-points, the best other state lies 69 meV per Co or Ni atom higher. The list leaves out further states, from +85 up."]}}